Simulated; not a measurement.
{"formula": "AgZr2F11", "space_group": "Ibam", "property": "spin–orbit splittings at the band edges", "method": {"name": "r²SCAN with spin–orbit coupling", "program": "dft", "known_error": "In our tests on 11 semiconductors with no atom heavier than tellurium, r²SCAN's split-off energies were typically 5% under the measured ones (in Carrier and Wei, arXiv:cond-mat/0403409), while its gaps are usually too narrow, and its spin splittings have had only one test against measurement (Sakano et al., arXiv:1205.3005)."}, "notes": ["The bands, and so the gap, were made self-consistent with spin–orbit coupling, with no atom moved.", "The crystal has an inversion, which with time reversal keeps every level twofold, so no band's spins are split.", "Coordinates of k are in the reciprocal axes of the conventional cell.", "The remaining notes are on the crystal's structure and ground state.", "In our tests on oxides and fluorides of Cu or Ag that is beyond divalent, the gap in r²SCAN was typically 45 to 65% narrower than HSE06's, which may itself be too wide."], "structure": {"cell": {"a": 7.825, "b": 10.237, "c": 10.369}, "sites": [["Ag", "4a", 0, 0, 0.25], ["Zr", "8j", 0.0785, 0.3065, 0], ["F", "4d", 0.5, 0, 0], ["F", "8j", 0.1864, 0.7004, 0], ["F", "16k", 0.0142, 0.1331, 0.1204], ["F", "16k", 0.1748, 0.3681, 0.1593]], "relaxed_in": "r²SCAN", "starting_structure": "a calculated one from the Alexandria database"}, "values": {"r²SCAN_gap_without_the_coupling_eV": 1.37, "r²SCAN_gap_with_the_coupling_eV": 1.37, "valence_top_at": "Γ", "conduction_bottom_at": "near k = (0, 0.33, 0)", "valence_spin_splitting_meV": 0, "valence_spin_splitting_coefficient_α_eV_Å": 0, "conduction_spin_splitting_meV": 0, "conduction_spin_splitting_coefficient_α_eV_Å": 0}, "ground_state": {"method": "r²SCAN", "program": "dft", "energy_above_hull_meV_per_atom": 100, "magnetic_order": "none"}, "notes_on_the_results": {"notes": ["Without the coupling, neither edge is a threefold level that lies clear of the other bands, so no split-off energy is given."]}, "run_times": {"this_property": ["r²SCAN+SOC single point with band energies (28 atoms, 3×3×3 k-mesh, with a search for the band edges over many further k-points): 16 s on 16 vCPUs (AMD EPYC)."]}}